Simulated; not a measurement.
{"series": "WO(OH)Cl2* + H* → WOCl2* + H2O*, on the clean faces of conductors", "what_changes": "the face", "about": "These values are gathered from the members' own records, and the series may have further members that aren't given here. A pair of members is compared in the methods that have both. The methods disagree on it if two put it in opposite orders, each by more than any stated margin, and it's otherwise too close to tell if one is within that margin. Signs are counted likewise. A percentage is null where the mean size is within the margin. Agreement between methods doesn't show that they're right.", "quantities": [{"quantity": "the reaction's energy, in eV", "methods_and_checks": ["Plane-wave PAW DFT. rev-vdW-DF2 made the structures and vibrations, from starts that learned potentials proposed, and r²SCAN+rVV10, optB88-vdW and RPBE are single points on those structures. optB88-vdW is close kin to rev-vdW-DF2, so their agreement shows little, and RPBE has no dispersion, so it binds large fragments too weakly. A star marks what is adsorbed. Each fragment is alone in its cell on a clean face, where a film that grows is crowded and rough. Energies are electronic, with no zero-point energy unless they say so. Against 9 binding energies of H, O and small molecules on Ru, Rh and Ir, derived from measurements, the mean absolute error was 0.33 eV (29% of the mean size) in rev-vdW-DF2, 0.49 (43%) in r²SCAN+rVV10, 0.33 (29%) in optB88-vdW and 0.29 (25%) in RPBE. In rev-vdW-DF2, all of them were too strong. RPBE's error is mostly that of NH₃ and two alkanes, which it binds too weakly or not at all. In rev-vdW-DF2, 7 differences between them of over 0.2 eV (0.61 on average) were 25% off, and 100% had the right sign. So rev-vdW-DF2 missed our pass mark (0.2 eV and 25%, with differences under 50% off and 85% right in sign). Trends between faces are barely tested. No measured case had a halogen, a precursor or a large ligand, or was on Mo or a compound. In all 26 whole reactions that were checked against tabulated enthalpies (of metal halides, carbonyls and RuO₄), all four methods put the way from the gaseous precursor to the film too far uphill, by a mean 1.6 to 1.9 eV a molecule (47% to 57% of the mean size). Their spread doesn't show this error, and how it's shared among the steps is unknown."], "members": [{"member": "W(110)", "rev-vdW-DF2": 1.22, "r²SCAN+rVV10": 1.29, "optB88-vdW": 1.24, "RPBE": 1.07}, {"member": "tetragonal WSi₂(112)", "note": "WO(OH)Cl2* moves an atom of the slab by 1.51 Å, so it doesn't simply lie on the face as that was cut.", "rev-vdW-DF2": 0.9, "r²SCAN+rVV10": 0.81, "optB88-vdW": 1.06, "RPBE": 0.72}], "agreement": {"margin": 0.05, "all methods but RPBE": {"on_each_member's_sign": {"agree": 2, "disagree": 0}, "on_each_pair's_order": {"agree": 1, "disagree": 0}}, "all methods": {"on_each_member's_sign": {"agree": 2, "disagree": 0}, "on_each_pair's_order": {"agree": 1, "disagree": 0}}, "r²SCAN+rVV10 against rev-vdW-DF2": {"on_each_member's_sign": {"agree": 2, "disagree": 0}, "on_each_pair's_order": {"agree": 1, "disagree": 0}, "mean_difference": -0.01, "mean_absolute_difference_as_percent_of_the_mean_size": 7.5, "mean_absolute_difference_in_changes_between_members_as_percent_of_their_mean_size": 50.0}, "optB88-vdW against rev-vdW-DF2": {"on_each_member's_sign": {"agree": 2, "disagree": 0}, "on_each_pair's_order": {"agree": 1, "disagree": 0}, "mean_difference": 0.09, "mean_absolute_difference_as_percent_of_the_mean_size": 8.5, "mean_absolute_difference_in_changes_between_members_as_percent_of_their_mean_size": 43.8}, "RPBE against rev-vdW-DF2": {"on_each_member's_sign": {"agree": 2, "disagree": 0}, "on_each_pair's_order": {"agree": 1, "disagree": 0}, "mean_difference": -0.165, "mean_absolute_difference_as_percent_of_the_mean_size": 15.6, "mean_absolute_difference_in_changes_between_members_as_percent_of_their_mean_size": 9.4}}}, {"quantity": "the barrier, as the rise from the reactants to the highest of them, the top and the products, in eV", "methods_and_checks": ["Plane-wave PAW DFT. rev-vdW-DF2 made the structures and vibrations, from starts that learned potentials proposed, and r²SCAN+rVV10, optB88-vdW and RPBE are single points on those structures. optB88-vdW is close kin to rev-vdW-DF2, so their agreement shows little, and RPBE has no dispersion, so it binds large fragments too weakly. A star marks what is adsorbed. Each fragment is alone in its cell on a clean face, where a film that grows is crowded and rough. Energies are electronic, with no zero-point energy unless they say so. Against 15 barriers of small molecules on Ru, Rh, Ir and NiAl, derived from measurements (three are those of functionals that match molecular beams, one of them RPBE), the mean absolute error was 0.41 eV (46% of the mean size) in rev-vdW-DF2, 0.50 (55%) in r²SCAN+rVV10, 0.35 (39%) in optB88-vdW and 0.16 (18%) in RPBE. On average rev-vdW-DF2 put the 7 from the gas 0.56 eV (77%) too low, the 5 splittings on the surface 0.29 eV (31%) too low and the 3 recombinations 0.28 eV (22%) too high. In rev-vdW-DF2, 29 differences between them of over 0.2 eV (0.87 on average) were 58% off, and 86% had the right sign. So rev-vdW-DF2 missed our pass mark (0.2 eV and 25%, with differences under 50% off and 85% right in sign). RPBE met it. Trends between faces are barely tested. No measured case had a halogen, a precursor or a large ligand, or was on Mo or a silicide. In all 26 whole reactions that were checked against tabulated enthalpies (of metal halides, carbonyls and RuO₄), all four methods put the way from the gaseous precursor to the film too far uphill, by a mean 1.6 to 1.9 eV a molecule (47% to 57% of the mean size). Their spread doesn't show this error, and how it's shared among the steps is unknown."], "members": [{"member": "W(110)", "note": "On the lowest proposed path DFT couldn't converge this step's saddle, so the barrier is only an estimate, which may be too high or too low. Further bonds part past its top. ", "rev-vdW-DF2": 1.22, "r²SCAN+rVV10": 1.3, "optB88-vdW": 1.25, "RPBE": 1.43}, {"member": "tetragonal WSi₂(112)", "note": "WO(OH)Cl2* moves an atom of the slab by 1.51 Å, so it doesn't simply lie on the face as that was cut. ", "r²SCAN+rVV10": 2.46, "optB88-vdW": 2.14, "RPBE": 1.68}]}]}